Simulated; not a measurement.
{"formula": "La2CdO4", "space_group": "C2/m", "property": "Bader charges", "method": {"name": "r²SCAN, with Bader's analysis of the density", "program": "our DFT code", "known_error": "In our tests on over 100 crystals, our DFT code's and VASP's mean charges of an element differed by 0.01 e in the median, and by about 0.3 e at most, in perchlorates, where our DFT code's match a calculation with all the electrons."}, "notes": ["Sites are numbered by element in the order of the structure's list, and are given only where an element's atoms differ by 0.05 e or more.", "A Bader charge is not an oxidation state: in a salt it's usually smaller, and in an alloy it also counts how the atoms share the space.", "Our own script averages the atoms' charges, and gives any maximum of the density on a bond between two like atoms of a non-metal or metalloid to those atoms.", "The remaining notes are on the crystal's structure and ground state.", "The gap in r²SCAN is typically 20 to 30% too narrow, by our tests."], "values": {"mean_charges_e": {"La": 2.12, "Cd": 1.12, "O": -1.34}, "charges_of_unlike_sites_e": {"O1": -1.36, "O2": -1.38, "O3": -1.31, "O4": -1.31}, "mean_basin_volumes_Å3": {"La": 18.8, "Cd": 20.9, "O": 15.6}}, "structure": {"cell": {"a": 14.32, "b": 3.829, "c": 10.565, "beta": 121.81}, "sites": [["La", "4i", 0.1134, 0, 0.4552], ["La", "4i", 0.3428, 0, 0.1879], ["Cd", "4i", 0.352, 0, 0.7925], ["O", "4i", 0.0812, 0, 0.6532], ["O", "4i", 0.2548, 0, 0.3664], ["O", "4i", 0.295, 0, 0.9353], ["O", "4i", 0.4568, 0, 0.7125]], "relaxed_in": "r²SCAN", "starting_structure": "a calculated one, made by putting other elements into a structure from the Materials Project or the Crystallography Open Database and relaxing it with the learned potential PET-OMat"}, "ground_state": {"method": "r²SCAN", "program": "our DFT code", "energy_above_hull_meV_per_atom": 41, "magnetic_order": "none"}, "run_times": {"this_property": ["Our DFT code, r²SCAN single point with Bader charges (14 atoms, 160 k-points): 66 s on 4 vCPUs (Intel Xeon)."]}}